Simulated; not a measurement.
{"formula": "Sc2Si2O7", "space_group": "C2/m", "property": "point defect", "of": {"defect": "interstitial H"}, "method": {"name": "DD-RSH-CAM supercell at one k-point, with the atoms held where r²SCAN left them after a search in PBEsol, and corrected for its size", "program": "VASP 6.6.1, with our DFT code for the band gap and the permittivities, and pydefect 0.10.1 for the correction", "known_error": "Hydrogen's levels were 0.13 eV from measured ones on average in eight semiconductors, though in wide gaps it came out deep where a shallow state is also seen."}, "notes": ["Charges from +1 to −1 were calculated, in a supercell of 88 atoms whose images lie 10.2 Å apart. There, at one mean-value k-point, away from Γ, VASP relaxed eleven defect structures with PBEsol, and then, with r²SCAN, the best at each charge that the defect held. A relaxation stops, often at its first step in the second functional, once it is predicted to gain under 4 meV more in the first or 8 meV in the second, and that gain is counted. One that runs out of steps may have up to 50 meV left. The size correction (after Kumagai and Oba) uses a static permittivity of 8.6 to 11.3 by axis.", "VASP then ran DD-RSH-CAM on four of the defect's structures and on the perfect cell, with the atoms held. Those are the states that were stable in r²SCAN or might become so, and the hybrid hasn't tested any other charge. The valence-band top is the perfect cell's highest level, moved by r²SCAN's step from its k-point to the true top, and the gap of 8.7 eV is DD-RSH-CAM's by our DFT code. DD-RSH-CAM's share of exact exchange falls from 100% at short range to 30% at long range, which is the inverse of the crystal's electronic permittivity, and is half way between at 0.3 Å.", "Only its likeliest places were calculated, so a lower one may have been missed. Only the nearest neighbours are listed, so longer bonds may be left out.", "In our tests on nine oxides of Zn, Cd or main-group metals, DD-RSH-CAM's gap was always wider than the measured one, by 0.7 eV on average. So this gap may be too wide, and levels may lie nearer one edge or both than is given.", "The remaining notes are on the crystal's structure and ground state.", "The gap in r²SCAN is typically 20 to 30% too narrow, by our tests."], "values": {"host_band_gap_eV": 8.71, "stable_charges": [1, -1], "transition_levels": [{"charges": "+1/-1", "above_valence_band_eV": 6.06, "below_conduction_band_eV": 2.64}]}, "structure": {"cell": {"a": 6.514, "b": 8.5, "c": 4.688, "beta": 102.81}, "sites": [["Sc", "4g", 0, 0.3097, 0], ["Si", "4i", 0.2239, 0, 0.408], ["O", "2c", 0, 0, 0.5], ["O", "4i", 0.3939, 0, 0.7204], ["O", "8j", 0.2359, 0.1575, 0.2131]], "relaxed_in": "r²SCAN", "starting_structure": "a measured one from the Crystallography Open Database"}, "ground_state": {"method": "r²SCAN", "program": "our DFT code", "energy_above_hull_meV_per_atom": 0, "magnetic_order": "none"}, "notes_on_the_results": {"notes": ["As the Fermi level rises through the gap, the defect's charge goes from +1 to −1. (+1/−1) lies 6.06 eV above the valence-band top and 2.64 eV below the conduction-band bottom. It takes more than one electron at once (negative U), and there the charge 0 lies 1.19 eV higher.", "Counting from the valence-band top, the study from r²SCAN's energies, in HSE06's gap of 6.4 eV, has (+1/−1) at 4.46 eV. That puts (+1/−1) 1.93 eV below HSE06's conduction-band bottom.", "At a charge of +1, it has 1 O at 1.08 Å. At a charge of −1, it has 1 Si at 1.64 Å and 1 Sc at 2.04 Å."]}, "run_times": {"this_property": ["Our DFT code, r²SCAN DFPT permittivity and Born charges with their ground state (11 atoms, 80 k-points, further k-points of its own for the field's response): 6 s on 16 vCPUs (AMD EPYC).", "Our DFT code, RPA@r²SCAN dielectric matrix at one q-point with its ground state (11 atoms, 5 k-points, 1,136 empty bands, 150 eV screening cutoff): 10 s on 16 vCPUs (AMD EPYC).", "Our DFT code, DD-RSH-CAM single point (11 atoms, 48 k-points): 16 s on 16 vCPUs (AMD EPYC).", "Our DFT code, DD-RSH-CAM's screened stand-in single point with band energies (11 atoms, 48 k-points, bands at 2 k-points): 38 s on 16 vCPUs (AMD EPYC).", "Our DFT code, r²SCAN single point (11 atoms, 80 k-points): 6 s on 4 vCPUs (AMD EPYC).", "Our DFT code, HSE06 single point with band energies (11 atoms, 48 k-points, bands at 2 k-points): 16 s on 16 vCPUs (AMD EPYC).", "Our DFT code, r²SCAN single point with band energies (11 atoms, 144 k-points, bands at 4 k-points): 8 s on 4 vCPUs (AMD EPYC).", "Our DFT code, r²SCAN DFPT Γ-point phonons, permittivity and Born charges with their ground state (11 atoms, 80 k-points, further k-points of its own for the field's response): 67 s on 16 vCPUs (Intel Xeon).", "pydefect, finite-size charge corrections, 21 runs: 2 to 4 s each on 4 vCPUs (AMD EPYC), summing to 59 s.", "Its runs, timed or not, include those on the perfect crystal, and the semilocal search for the defect's structures."]}}